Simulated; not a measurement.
{"material": "amorphous SiO₂/largely crystalline HfO₂ with an oxide layer of 75% Zr and 25% Gd", "family": "dipole layers between amorphous silica and largely crystalline hafnia", "design": {"dopant": "Gd", "codopant": "Zr", "share": 75}, "added_cations_1e14_per_cm2": {"Gd": 1.81, "Zr": 5.44}, "method": "Learned potentials made this structure. NEP89 quenched the two films, and PET-MAD relaxed them, and then, with every mass set to 25 u, melted the middle of the stack at 5000 K, held it at 3200 K for 4.5 ps, cooled it to 1400 K in 9 ps and then to 100 K, and relaxed it. r²SCAN in VASP at 420 eV (PAW, Γ point, dipole correction) then relaxed it for up to 12 steps, towards 0.12 eV/Å. Atoms tagged 0 stayed where the potentials put them, and those tagged 2 moved as one body. A threshold shift is the vacuum step of a blank, which is the same stack with a layer of HfO₂, less this stack's. The learned potential is poor for open 4f shells, so it melted Y in place of Gd, and only the DFT relaxation tells the two apart. There Gd is trivalent, with its 4f electrons held in the core, so their levels are left out of the gap. Our DFT code has no PAW file of Eu, Gd or Yb with 4f in the core, so VASP calculated these cells. The undoped ones are our DFT code's.", "check_against_measurements": "This method missed its check: for six elements, differences between mean shifts were 0.32 V off, where 0.25 was allowed and predicting no change gives 0.44. That supports a large change's direction, and not its size. The other quantities are unchecked. Measured with Gd alone, in other stacks: about −0.35 V from a cap of unknown dose, though +0.11 V without the gate's silicon overlayer (Caraveo-Frescas et al., Applied Physics Letters, 2012). No measured shift was compared for Zr.", "limits": "There is no silicon channel, gate metal or fixed charge, and the layer was put at the interface by hand. The potentials have no explicit long-range electrostatics. PET-MAD's energies favour large dipoles more than r²SCAN's do, so it probably exaggerates differences between layers. The slab's free faces can set its gap. The melt's height is fixed by an assumed volume for each oxide, which the added thickness mostly repeats.", "note": "This is one small glass. Its step scatters from glass to glass by 0.6 to 1.2 V, depending on the layer, so only the mean of many is a prediction. A state's shares are of its weight inside VASP's PAW spheres, and another division would give other shares.", "zero_of_the_shifts": "The blank only adds HfO₂ to HfO₂, which should shift nothing, yet its vacuum step lies 0.26 ± 0.05 V from that of the stack with no layer, for an unknown cause. So the zero of these shifts is unsure by about that much, and those from the blank were mostly more negative than the measured ones. This layer's mean shift is negative from the blank and positive from the stack with no layer, so the calculation doesn't show which way it moves a threshold.", "threshold_shift_of_all_cells_V": {"mean": -0.094, "standard_error": 0.072, "cells": 128, "mean_from_the_stack_with_no_layer": 0.171}, "r2SCAN": {"vacuum_step_hafnia_less_silica_eV": -1.059, "slab_gap_eV": 4.416, "highest_filled_state_shares": {"Si": 0.0, "O": 0.95, "Hf": 0.05, "Zr": 0.01, "Gd": 0.0}, "lowest_empty_state_shares": {"Si": 0.0, "O": 0.14, "Hf": 0.8, "Zr": 0.01, "Gd": 0.05}, "threshold_shift_V": -0.345, "largest_force_left_eV_per_angstrom": 0.11, "dopants": {"Gd": {"effective_coordination_number": 5.17, "oxygen_bond_angstrom": 2.279, "share_of_its_oxygens_on_Si": 0.09, "share_of_its_oxygens_on_Hf": 0.91}, "Zr": {"effective_coordination_number": 4.69, "oxygen_bond_angstrom": 2.042, "share_of_its_oxygens_on_Si": 0.23, "share_of_its_oxygens_on_Hf": 0.73}}, "Si_O_Si_bridges": 44, "oxygens_on_one_Si": 8, "O_O_bonds": 0}, "structure_from_the_learned_potentials": {"cell_angstrom": [10.5, 10.5, 29.0], "elements": "Si O Si O O Si Si O Si O O O O Si O Si O O O O Si O Si O O Si Si Si O O O O Si O O Si O O O Si O O O Si O Si O O O O O O O Si Si O O O O O O O Si Si Si O Si O O Si O O O Hf O O O Hf Hf O Hf O O O O O O O O O O Hf O O O Hf O O O Hf O O O O O Hf O O O Hf O Hf O Hf Hf O Hf O O O O O Hf Hf O Hf Hf O O O Hf O Hf Hf O O Hf O O O Hf O Hf Hf Zr Zr O Zr O Gd O O O O Zr Zr Gd O O O O O O Zr O O O", "tags": "00001100011011111111101000011110101011010100110101001100111000000000110012211121221212212221111111212211222122122122121112221111221221122122211111111111111111111111111", "positions_angstrom": [[4.75, 7.036, 8.583], [2.42, 5.132, 5.837], [0.911, 1.338, 6.102], [9.968, 1.146, 5.333], [7.935, 0.681, 12.201], [7.369, 5.678, 9.266], [4.015, 5.354, 6.215], [6.361, 6.863, 8.793], [9.177, 10.267, 5.766], [10.144, 8.187, 9.57], [5.413, 1.044, 11.805], [8.077, 5.046, 7.936], [10.364, 2.64, 12.602], [4.124, 0.811, 10.889], [6.661, 4.565, 10.214], [9.013, 7.861, 10.642], [3.141, 4.47, 10.155], [0.839, 1.187, 14.912], [4.493, 0.884, 9.318], [2.083, 8.834, 9.308], [1.726, 4.683, 9.382], [4.184, 5.686, 7.824], [0.569, 8.379, 12.695], [8.884, 2.545, 8.048], [4.571, 6.675, 5.427], [6.017, 2.934, 6.19], [1.333, 4.062, 6.431], [6.371, 0.294, 12.858], [1.888, 7.948, 11.778], [5.96, 6.358, 12.047], [3.539, 9.848, 11.234], [9.097, 10.41, 7.406], [3.43, 3.621, 11.511], [2.568, 8.235, 5.446], [3.132, 2.043, 11.237], [8.727, 3.839, 7.074], [8.036, 9.154, 10.563], [7.048, 1.014, 9.671], [7.56, 3.459, 5.985], [0.627, 3.986, 12.152], [10.188, 4.301, 6.437], [6.065, 0.894, 14.322], [1.618, 2.688, 5.596], [0.97, 7.788, 8.799], [1.393, 6.241, 9.047], [8.159, 0.271, 10.572], [4.386, 8.223, 7.523], [0.184, 9.937, 12.783], [6.209, 0.022, 7.442], [9.563, 0.762, 9.878], [0.701, 8.116, 7.264], [10.209, 9.089, 5.245], [0.621, 4.172, 10.509], [2.945, 8.483, 10.623], [6.171, 10.5, 5.812], [0.667, 1.459, 7.702], [8.416, 6.429, 10.25], [4.902, 3.902, 12.068], [4.06, 7.43, 10.037], [5.818, 1.536, 5.35], [7.659, 10.104, 5.236], [1.819, 3.884, 7.952], [4.148, 8.184, 5.9], [5.887, 1.155, 8.551], [1.2, 8.951, 5.96], [4.926, 4.071, 5.797], [9.696, 1.158, 8.292], [5.078, 9.391, 5.31], [9.703, 7.657, 12.109], [6.257, 4.812, 11.803], [1.77, 10.483, 5.972], [5.759, 2.565, 7.76], [4.79, 6.252, 17.849], [4.452, 2.472, 23.34], [0.452, 9.476, 21.752], [9.665, 8.234, 19.832], [1.8, 4.043, 20.224], [8.387, 7.742, 18.472], [7.118, 7.722, 22.237], [2.357, 5.726, 18.426], [4.455, 5.971, 23.339], [3.309, 0.723, 23.762], [4.909, 8.74, 15.123], [5.751, 7.721, 23.709], [4.526, 7.835, 19.815], [0.454, 5.974, 21.751], [5.703, 9.475, 21.753], [10.213, 6.525, 17.955], [0.499, 4.222, 23.706], [8.228, 2.472, 21.948], [8.231, 5.973, 21.946], [3.032, 2.389, 19.719], [8.123, 2.571, 17.9], [9.261, 8.925, 16.882], [6.974, 4.111, 20.072], [5.972, 5.938, 19.521], [4.494, 3.894, 19.381], [4.646, 1.114, 19.459], [8.559, 4.222, 23.759], [0.773, 5.752, 19.63], [5.7, 2.474, 21.753], [3.31, 7.723, 23.761], [5.518, 3.471, 17.097], [7.0, 7.635, 20.086], [0.449, 2.471, 21.749], [9.704, 2.471, 23.336], [3.308, 4.223, 23.764], [7.123, 9.348, 18.211], [5.75, 4.221, 23.709], [9.707, 9.471, 23.34], [9.832, 4.375, 19.235], [9.703, 5.971, 23.337], [0.502, 0.723, 23.708], [5.674, 7.558, 13.672], [1.867, 4.223, 22.236], [2.98, 9.473, 21.949], [8.354, 0.334, 17.329], [5.703, 5.972, 21.752], [8.615, 1.016, 15.406], [1.446, 8.85, 17.81], [1.818, 0.743, 20.114], [8.561, 0.724, 23.764], [4.454, 9.473, 23.338], [7.117, 0.722, 22.238], [3.4, 1.156, 15.801], [5.549, 9.588, 19.508], [1.856, 2.472, 15.994], [2.61, 2.78, 17.852], [2.978, 2.473, 21.951], [2.981, 5.971, 21.949], [6.148, 2.517, 18.961], [5.75, 0.724, 23.711], [1.867, 0.722, 22.234], [3.164, 7.646, 18.33], [7.554, 5.936, 18.16], [8.229, 9.473, 21.955], [1.869, 7.722, 22.235], [7.205, 0.994, 20.021], [8.56, 7.72, 23.763], [0.501, 7.724, 23.708], [7.116, 4.222, 22.235], [1.783, 7.716, 20.054], [9.31, 4.65, 17.201], [0.614, 9.536, 19.546], [9.906, 1.028, 13.702], [2.2, 5.944, 14.408], [9.83, 0.482, 18.768], [4.806, 10.385, 16.112], [2.255, 4.052, 12.598], [9.296, 2.376, 19.844], [4.282, 9.406, 17.874], [6.224, 9.216, 12.746], [9.982, 6.008, 15.616], [0.125, 5.209, 13.096], [3.818, 4.537, 17.408], [8.66, 5.502, 14.032], [6.841, 2.56, 15.583], [6.344, 0.951, 17.098], [8.159, 4.245, 15.516], [7.394, 6.921, 14.413], [0.195, 3.395, 16.681], [2.308, 6.944, 16.182], [0.87, 7.777, 14.179], [0.392, 7.73, 16.313], [7.429, 4.327, 12.837], [3.854, 6.496, 13.784], [2.79, 4.231, 15.53]]}, "structure_after_r2SCAN": {"cell_angstrom": [10.5, 10.5, 29.0], "elements": "Si O Si O O Si Si O Si O O O O Si O Si O O O O Si O Si O O Si Si Si O O O O Si O O Si O O O Si O O O Si O Si O O O O O O O Si Si O O O O O O O Si Si Si O Si O O Si O O O Hf O O O Hf Hf O Hf O O O O O O O O O O Hf O O O Hf O O O Hf O O O O O Hf O O O Hf O Hf O Hf Hf O Hf O O O O O Hf Hf O Hf Hf O O O Hf O Hf Hf O O Hf O O O Hf O Hf Hf Zr Zr O Zr O Gd O O O O Zr Zr Gd O O O O O O Zr O O O", "tags": "00001100011011111111101000011110101011010100110101001100111000000000110012211121221212212221111111212211222122122122121112221111221221122122211111111111111111111111111", "positions_angstrom": [[4.75, 7.036, 8.583], [2.42, 5.132, 5.837], [0.911, 1.338, 6.102], [9.968, 1.146, 5.333], [7.995, 0.655, 12.116], [7.372, 5.669, 9.263], [4.015, 5.354, 6.215], [6.361, 6.863, 8.793], [9.177, 10.267, 5.766], [10.186, 8.185, 9.62], [5.427, 1.027, 11.806], [8.077, 5.046, 7.936], [10.372, 2.705, 12.497], [4.134, 0.793, 10.891], [6.737, 4.503, 10.204], [9.003, 7.856, 10.63], [3.191, 4.476, 10.122], [1.159, 1.258, 14.648], [4.505, 0.864, 9.32], [2.114, 8.851, 9.229], [1.778, 4.708, 9.351], [4.184, 5.686, 7.824], [0.614, 8.37, 12.568], [8.884, 2.545, 8.048], [4.571, 6.675, 5.427], [6.017, 2.934, 6.19], [1.333, 4.062, 6.431], [6.469, 0.231, 12.742], [1.852, 7.875, 11.603], [6.171, 6.307, 11.992], [3.521, 9.839, 11.223], [9.097, 10.41, 7.406], [3.481, 3.615, 11.467], [2.568, 8.235, 5.446], [3.157, 2.041, 11.219], [8.727, 3.839, 7.074], [8.04, 9.144, 10.466], [7.075, 1.022, 9.641], [7.56, 3.459, 5.985], [0.664, 4.028, 12.071], [10.188, 4.301, 6.437], [6.294, 0.768, 14.238], [1.618, 2.688, 5.596], [0.97, 7.788, 8.799], [1.441, 6.256, 9.009], [8.195, 0.257, 10.509], [4.386, 8.223, 7.523], [0.284, 9.936, 12.582], [6.209, 0.022, 7.442], [9.608, 0.753, 9.866], [0.701, 8.116, 7.264], [10.209, 9.089, 5.245], [0.66, 4.201, 10.444], [2.952, 8.49, 10.555], [6.171, 10.5, 5.812], [0.667, 1.459, 7.702], [8.444, 6.419, 10.219], [4.943, 3.898, 12.037], [4.081, 7.431, 10.029], [5.818, 1.536, 5.35], [7.659, 10.104, 5.236], [1.819, 3.884, 7.952], [4.148, 8.184, 5.9], [5.887, 1.155, 8.551], [1.2, 8.951, 5.96], [4.926, 4.071, 5.797], [9.696, 1.158, 8.292], [5.078, 9.391, 5.31], [9.668, 7.67, 12.124], [6.348, 4.735, 11.801], [1.77, 10.483, 5.972], [5.759, 2.565, 7.76], [5.21, 6.295, 17.56], [4.939, 2.491, 23.022], [0.938, 9.494, 21.433], [10.109, 8.295, 19.544], [2.233, 4.068, 19.92], [8.809, 7.796, 18.217], [7.605, 7.74, 21.919], [2.813, 5.775, 18.172], [4.941, 5.989, 23.021], [3.796, 0.741, 23.444], [4.993, 8.714, 15.001], [6.238, 7.739, 23.391], [5.009, 7.837, 19.551], [0.941, 5.993, 21.433], [6.189, 9.493, 21.435], [10.645, 6.589, 17.717], [0.986, 4.24, 23.388], [8.715, 2.49, 21.63], [8.717, 5.991, 21.628], [3.447, 2.424, 19.415], [8.52, 2.566, 17.67], [9.649, 9.022, 16.672], [7.41, 4.15, 19.772], [6.412, 5.973, 19.222], [4.896, 3.909, 19.102], [5.057, 1.168, 19.214], [9.045, 4.241, 23.441], [1.224, 5.79, 19.337], [6.186, 2.492, 21.435], [3.797, 7.742, 23.443], [5.92, 3.53, 16.863], [7.473, 7.631, 19.806], [0.936, 2.49, 21.43], [10.19, 2.49, 23.018], [3.794, 4.241, 23.446], [7.495, 9.353, 17.945], [6.236, 4.24, 23.391], [10.193, 9.49, 23.022], [10.285, 4.43, 18.917], [10.19, 5.99, 23.018], [0.989, 0.742, 23.39], [5.723, 7.561, 13.539], [2.354, 4.241, 21.917], [3.467, 9.492, 21.631], [8.673, 0.393, 17.156], [6.189, 5.99, 21.434], [8.893, 1.033, 15.224], [1.908, 8.9, 17.535], [2.256, 0.768, 19.806], [9.047, 0.743, 23.446], [4.941, 9.491, 23.02], [7.604, 0.741, 21.92], [3.723, 1.201, 15.564], [5.983, 9.669, 19.258], [2.222, 2.55, 15.71], [2.963, 2.828, 17.564], [3.464, 2.492, 21.632], [3.468, 5.99, 21.631], [6.554, 2.547, 18.699], [6.237, 0.742, 23.392], [2.353, 0.74, 21.916], [3.634, 7.689, 18.109], [7.985, 5.984, 17.869], [8.716, 9.491, 21.637], [2.356, 7.741, 21.917], [7.613, 0.946, 19.709], [9.047, 7.738, 23.445], [0.988, 7.742, 23.389], [7.603, 4.241, 21.917], [2.243, 7.756, 19.764], [9.673, 4.771, 16.938], [1.052, 9.584, 19.247], [10.126, 1.043, 13.577], [2.347, 5.908, 14.164], [10.269, 0.513, 18.479], [5.103, 10.42, 15.916], [2.293, 4.044, 12.545], [9.798, 2.425, 19.556], [4.657, 9.48, 17.716], [6.28, 9.164, 12.56], [10.059, 6.218, 15.418], [0.216, 5.292, 12.969], [4.204, 4.586, 17.13], [8.747, 5.63, 13.912], [7.13, 2.615, 15.278], [6.666, 1.009, 16.918], [8.505, 4.266, 15.338], [7.38, 6.922, 14.387], [0.616, 3.611, 16.293], [2.56, 6.854, 15.907], [1.068, 7.828, 14.019], [0.757, 7.827, 16.112], [7.448, 4.204, 12.895], [3.91, 6.574, 13.419], [3.224, 4.248, 15.244]]}, "run_times": ["melt and quench of 2 cells with the learned potential PET-MAD, 64 runs (167 atoms): 2,199 to 8,080 s each on 4 vCPUs (AMD EPYC, Intel Xeon).", "r²SCAN relaxation in VASP, 128 runs (167 atoms): 835 to 5,429 s each on 16 vCPUs (AMD EPYC, Intel Xeon).", "HSE06 single point in VASP, 4 runs (167 atoms): 1,705 to 3,071 s each on 16 vCPUs (AMD EPYC, Intel Xeon)."]}